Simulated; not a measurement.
{"material": "amorphous AlN", "defect": "holes trapped by the film itself, singly and as a closed-shell pair", "method": "These results are calculated by density functional theory, in the hybrid HSE06 unless a key names another functional. The film is modelled by 6 periodic cells, with no surface, which were chosen from 12 for a low energy and a wide gap. First the learned potential PET-MAD-S 1.6 quenched them from the melt at about 100 K/ps, with springs to keep hot anions from pairing. r²SCAN then aged each by keeping whichever of over 100 local disturbances lowered it, and r²SCAN+rVV10 relaxed it to zero stress. Plain r²SCAN then relaxed its atoms once more. Each site is one cell, with the deepest trap that was found in it at each charge. A pair can lie elsewhere than a single carrier, or switch several bonds, so U needn't be one trap's. Our plane-wave PAW DFT code relaxed each charge at fixed volume and spin, first in r²SCAN (500 eV) from distorted starts and from the neighbouring charges' structures, and then in HSE06 (450 eV) from the best of those, at the k-point (¼, ¼, ¼), with Γ too for the band edges. Spin–orbit coupling and zero-point motion are left out. Charged cells have Kumagai and Oba's correction, and vertical levels that of Gake et al., both in our own code, with the film's dielectric constants from perturbation theory in r²SCAN, at Γ in one to three of its cells.", "known_error": "In our tests, mostly on vacancies, H and main-group guests in oxides and nitrides, a site's thermodynamic level in HSE06 moved by 0.05 eV in VASP at the same structures (root mean square), by 0.2 in a cell four times as large, and by 0.2 with 60% more starts, which moved a mean of six sites by 0.1. Most hardly moved, and a few by 1 eV or more. Those starts moved HSE06's vertical levels by 0.4 eV, and formation energies in both HSE06 and r²SCAN by 0.2, apart from two sites in Si₃N₄. Where we compared them, HSE06's gaps of such cells lay from about 1.5 eV under measured ones (SiO₂ and AlN) to about 1 over (Nb₂O₅), so whether a level near an edge is in a real film's gap isn't settled.", "check_against_measurements": "We found no measured level of an identified defect in an amorphous nitride. In HSE06, eleven vertical levels in amorphous oxides were 0.9 eV from measured absorption, photoemission and detrapping energies (root mean square), which misses our bar of 0.6, though an absorption also has the attraction that these leave out. The error in a change was 1.2 eV, against 2.1 for predicting none. HSE06's thermodynamic levels in two silicate glasses failed against redox potentials in melts: under 80% of pairs were in order, and changes were worse than predicting none. A melt compensates each charge and these cells don't, and the errors follow the defect's charge, by about 1 eV for each unit.", "definitions": "A level is the Fermi level at which two relaxed charges are equal in energy, whatever barrier lies between them. A vertical level keeps the atoms of its first charge, and has no attraction between electron and hole. Each method's edges are its own highest filled and lowest empty levels of the same cell with nothing added. They can be tail states, and they and the film's own traps can lie on the miscoordinated atoms that a fast quench leaves. U is the level at which a charge gains an electron less that at which it loses one. A carrier counts as spread if under about half of it lies in a sphere of 15 atoms' volume. So small a cell can't hold a shallow, hydrogen-like state. A state with no unpaired electron is spin-restricted. Each method has its own state of each charge, which is the lowest that it found, except that one with a spread carrier has to be 0.7 eV lower to count. Charges that weren't tried can be lower, as the film itself can trap further carriers. A bond is any contact within 0.45 Å of the covalent radii's sum that no third atom bridges at over 80°. An atom's spin or share is that in its Voronoi cell.", "charges_tried": ["+2", "+1", "0"], "site": "4 of 6", "the_host_cells_atoms_by_number_of_bonds_in_r2scan": {"Al": {"3": 1, "4": 46, "5": 7}, "N": {"3": 2, "4": 48, "5": 4}}, "structure_before_relaxing_made_from_the_r2scan_host": {"lattice_angstrom": [[10.64, 0.032, 0.076], [0.032, 10.43, -0.013], [0.077, -0.012, 10.576]], "positions_angstrom": {"Al1": [0.08, 3.07, 1.51], "Al2": [3.07, 3.38, 2.06], "Al3": [7.61, 7.32, 9.14], "Al4": [1.9, 0.42, 2.37], "Al5": [6.91, 9.7, 7.5], "Al6": [1.07, 4.01, 9.24], "Al7": [3.05, 5.89, 10.3], "Al8": [10.5, 1.34, 9.67], "Al9": [6.31, 9.8, 10.33], "Al10": [8.02, 2.43, 0.24], "Al11": [1.27, 5.25, 1.97], "Al12": [1.9, 6.52, 4.48], "Al13": [4.07, 3.33, 9.37], "Al14": [9.0, 4.56, 8.73], "Al15": [5.57, 10.04, 2.49], "Al16": [0.2, 6.33, 6.88], "Al17": [3.34, 9.03, 0.44], "Al18": [6.84, 1.03, 5.59], "Al19": [6.19, 1.98, 8.67], "Al20": [9.83, 1.32, 5.18], "Al21": [0.32, 9.42, 4.92], "Al22": [7.14, 7.57, 1.67], "Al23": [8.48, 9.58, 3.5], "Al24": [8.55, 4.41, 5.58], "Al25": [6.03, 8.56, 4.52], "Al26": [3.07, 5.5, 7.19], "Al27": [9.64, 6.77, 3.81], "Al28": [3.93, 2.73, 6.53], "Al29": [3.9, 0.07, 8.43], "Al30": [5.58, 2.26, 0.91], "Al31": [10.1, 0.77, 2.19], "Al32": [7.27, 4.97, 2.44], "Al33": [9.98, 9.31, 7.76], "Al34": [0.58, 8.18, 1.86], "Al35": [7.62, 2.28, 3.06], "Al36": [5.61, 3.94, 4.78], "Al37": [4.65, 7.67, 8.6], "Al38": [6.13, 4.9, 7.8], "Al39": [1.31, 8.48, 9.44], "Al40": [6.55, 5.11, 10.47], "Al41": [1.56, 1.09, 7.09], "Al42": [4.76, 6.52, 5.56], "Al43": [9.36, 9.02, 0.22], "Al44": [3.12, 8.49, 3.56], "Al45": [0.72, 3.85, 6.39], "Al46": [4.42, 5.67, 2.53], "Al47": [8.21, 7.48, 5.93], "Al48": [4.45, 10.44, 5.56], "Al49": [2.36, 1.4, 10.29], "Al50": [4.65, 2.03, 3.53], "Al51": [9.65, 6.08, 0.57], "Al52": [1.67, 2.32, 4.13], "Al53": [2.36, 8.47, 6.65], "Al54": [8.63, 2.49, 7.47], "N55": [3.01, 5.25, 1.38], "N56": [9.71, 9.47, 2.03], "N57": [10.6, 0.18, 6.51], "N58": [4.95, 9.48, 0.95], "N59": [7.79, 4.22, 7.28], "N60": [4.72, 4.62, 6.38], "N61": [1.64, 5.47, 5.97], "N62": [10.68, 4.83, 8.02], "N63": [0.83, 1.36, 0.94], "N64": [3.75, 7.24, 6.98], "N65": [3.74, 6.7, 3.94], "N66": [1.8, 8.37, 4.89], "N67": [5.96, 6.11, 1.59], "N68": [8.29, 8.37, 7.62], "N69": [3.0, 1.65, 3.05], "N70": [4.53, 3.91, 3.27], "N71": [0.29, 4.58, 0.42], "N72": [9.78, 2.97, 5.95], "N73": [6.18, 9.81, 5.86], "N74": [5.14, 1.95, 5.31], "N75": [9.07, 2.22, 1.83], "N76": [2.22, 9.07, 2.0], "N77": [7.67, 8.48, 10.61], "N78": [9.43, 6.05, 5.59], "N79": [1.22, 3.64, 2.88], "N80": [6.49, 6.97, 5.33], "N81": [6.93, 3.66, 1.12], "N82": [2.08, 2.57, 5.98], "N83": [2.85, 4.7, 8.9], "N84": [5.98, 6.44, 8.87], "N85": [4.34, 1.9, 8.16], "N86": [7.38, 3.95, 4.11], "N87": [0.79, 7.99, 7.64], "N88": [1.35, 2.11, 8.81], "N89": [9.18, 2.68, 9.31], "N90": [6.01, 1.41, 2.54], "N91": [8.37, 5.76, 9.91], "N92": [7.35, 1.2, 7.38], "N93": [10.2, 10.01, 9.45], "N94": [0.72, 6.65, 3.0], "N95": [8.64, 6.3, 2.25], "N96": [5.84, 3.79, 9.25], "N97": [2.64, 10.11, 9.72], "N98": [5.47, 9.42, 8.65], "N99": [0.48, 0.73, 3.77], "N100": [3.13, 7.59, 9.82], "N101": [10.71, 7.64, 0.24], "N102": [6.7, 1.21, 10.29], "N103": [3.04, 10.24, 6.79], "N104": [3.68, 2.52, 0.43], "N105": [9.35, 8.5, 4.69], "N106": [8.22, 0.94, 4.32], "N107": [6.93, 8.87, 2.96], "N108": [4.47, 9.58, 3.95]}}, "gap_in_hse06_ev": 3.6, "gap_in_r2scan_ev": 2.86, "levels": [{"charges": "+2/+1", "above_valence_edge_in_hse06_ev": 0.92, "below_conduction_edge_in_hse06_ev": 2.68, "above_valence_edge_in_r2scan_ev": 0.12}, {"charges": "+1/0", "above_valence_edge_in_hse06_ev": 0.74, "below_conduction_edge_in_hse06_ev": 2.86, "above_valence_edge_in_r2scan_ev": 0.21}, {"charges": "+2/0", "above_valence_edge_in_hse06_ev": 0.83, "below_conduction_edge_in_hse06_ev": 2.77, "above_valence_edge_in_r2scan_ev": 0.16}], "vertical_levels": [{"from_charge": "+1", "to_charge": "0", "above_valence_edge_in_hse06_ev": 1.88, "below_conduction_edge_in_hse06_ev": 1.72}], "u_by_charge_in_hse06_ev": {"+1": -0.19}, "states_in_hse06": [{"charge": "+2", "unpaired_electrons": 0, "carriers": "bound", "lowest_of_the_charges_tried_at_fermi_levels": "below 0.83 eV", "correction_included_in_hse06_ev": 0.59, "new_bonds_between_anions": ["N75–N81 at 1.53 Å"], "trapped_pairs": [{"what": "two holes, in a new bond", "mainly_on": [{"atom": "N75", "bonds": "N at 1.53, Al at 1.87, Al at 1.88, Al at 1.94 Å"}, {"atom": "N81", "bonds": "N at 1.53, Al at 1.83, Al at 1.89, Al at 1.95 Å"}]}], "unpaired_electrons_tried_in_either_method": [0], "starts": {"HSE06": 2, "r²SCAN": 20}, "largest_force_ev_per_angstrom": 0.015, "relaxed_positions_of_atoms_that_moved_over_0.15_angstrom": {"Al8": [10.36, 1.4, 9.68], "Al10": [7.52, 2.68, -0.13], "Al13": [4.16, 3.31, 9.49], "Al19": [6.14, 1.84, 8.56], "Al22": [7.29, 7.46, 1.71], "Al30": [5.08, 1.33, 0.85], "Al31": [9.95, 0.91, 2.21], "Al32": [7.54, 4.93, 2.53], "Al40": [6.55, 5.4, 10.37], "Al49": [2.2, 1.39, 10.25], "N58": [4.87, 9.86, 0.91], "N67": [6.14, 5.9, 1.6], "N75": [9.09, 2.56, 1.97], "N81": [7.88, 3.37, 1.52], "N96": [6.06, 3.74, 9.49], "N102": [6.58, 1.15, 10.21], "N104": [3.57, 2.4, 0.42]}}, {"charge": "+1", "unpaired_electrons": 1, "carriers": "bound", "correction_included_in_hse06_ev": 0.17, "atoms_with_most_spin": [{"atom": "N81", "spin": 0.77, "bonds": "Al at 1.85, Al at 1.86, Al at 2.05, Al at 2.35 Å"}], "other_minima": [{"uncorrected_energy_over_this_in_hse06_ev": 0.37, "unpaired_electrons": 1}, {"uncorrected_energy_over_this_in_hse06_ev": 0.68, "unpaired_electrons": 1}, {"uncorrected_energy_over_this_in_hse06_ev": 0.93, "unpaired_electrons": 1}], "unpaired_electrons_tried_in_either_method": [1], "starts": {"HSE06": 6, "r²SCAN": 8}, "largest_force_ev_per_angstrom": 0.027, "relaxed_positions_of_atoms_that_moved_over_0.15_angstrom": {"Al30": [5.14, 1.4, 0.83], "Al32": [7.32, 5.07, 2.56], "N58": [4.88, 9.92, 0.9], "N81": [7.22, 3.79, 1.22]}}, {"charge": "0", "unpaired_electrons": 0, "lowest_of_the_charges_tried_at_fermi_levels": "above 0.83 eV", "other_minima": [{"uncorrected_energy_over_this_in_hse06_ev": 0.1, "unpaired_electrons": 0}], "unpaired_electrons_tried_in_either_method": [0], "starts": {"HSE06": 2, "r²SCAN": 3}, "largest_force_ev_per_angstrom": 0.045}]}